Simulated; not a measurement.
{"formula": "Ga2O3", "space_group": "C2/m", "property": "point defect", "of": {"defect": "Mg on Ga's site", "site": ["Ga", "4i", 0.3413, 0, 0.1855]}, "method": {"name": "DD-RSH-CAM supercell at one k-point, with the atoms relaxed from where r²SCAN left them after a search in PBEsol, and corrected for its size, with r²SCAN's changes of energy in a larger supercell of 160 atoms", "program": "VASP 6.6.1, with our DFT code for the band gap and the permittivities, and pydefect 0.10.1 for the correction", "known_error": "Four deep acceptors' levels were 0.4 to 1.2 eV deeper than measured; those tests had no larger supercell and no relaxation in the hybrid."}, "notes": ["This Mg has no valence electron left to give once the defect's charge is −1, so at +1 the further holes are on the host's atoms, some of which may have formed a new bond. Only the nearest neighbours are listed, so longer bonds may be left out. An element's sites are numbered in the order in which the structure lists them.", "The remaining notes are on the crystal's structure and ground state.", "The gap in r²SCAN is typically 20 to 30% too narrow, by our tests."], "caution": "Some of these results are doubtful; see the notes after them.", "structure": {"cell": {"a": 12.255, "b": 3.039, "c": 5.808, "beta": 103.81}, "sites": [["Ga", "4i", 0.0905, 0, 0.2948], ["Ga", "4i", 0.3413, 0, 0.1855], ["O", "4i", 0.1642, 0, 0.6092], ["O", "4i", 0.1733, 0, 0.0635], ["O", "4i", 0.4963, 0, 0.7562]], "relaxed_in": "r²SCAN", "starting_structure": "a measured one from the Crystallography Open Database"}, "values": {"host_band_gap_eV": 5.73, "stable_charges": [1, 0, -1], "further_charges_may_be_stable": true, "transition_levels": [{"charges": "+1/0", "above_valence_band_eV": 1.31, "below_conduction_band_eV": 4.42}, {"charges": "0/-1", "above_valence_band_eV": 2.2, "below_conduction_band_eV": 3.53}], "capture_of_a_carrier": {"charge_before": 0, "captures": "electron", "zero_phonon_line_eV": 3.53, "relaxation_energy_eV": 1.52, "mean_phonon_energy_meV": 53, "huang_rhys_factor": 28.9, "classical_barrier_to_nonradiative_capture_eV": 0.66, "emission_peak_if_radiative_eV": 2.01, "emission_width_at_300_K_eV": 0.76}}, "measured": ["Measured on Ga2O3 (β, C2/m): defect level above the valence band 1.05 eV (for Mg, acceptor, peak specific to Mg doping, approximate, PICTS).", "Measured on Ga2O3 (β, C2/m): defect level above the valence band 1.1 eV (single crystal, for Mg, acceptor (0/-), level assumed equal to activation energy, resistivity activation energy)."], "ground_state": {"method": "r²SCAN", "program": "our DFT code", "energy_above_hull_meV_per_atom": 0, "magnetic_order": "none"}, "notes_on_the_results": {"notes": ["Charges from +1 to −1 were calculated, in a supercell of 80 atoms whose images lie 9.5 Å apart. There, at one mean-value k-point, away from Γ, VASP relaxed 34 defect structures with PBEsol, and then, with r²SCAN, the best at each charge that the defect held. A relaxation stops, often at its first step in the second functional, once it is predicted to gain under 4 meV more in the first or 8 meV in the second, and that gain is counted. One that runs out of steps may have up to 50 meV left. The size correction (after Kumagai and Oba) uses a static permittivity of 10.0 to 12.4 by axis. Each of two sites of Ga had its own search through the charges. The numbers here are for the site Ga2, on which the defect costs least in r²SCAN, to within 0.05 eV, at a charge of 0.", "VASP then relaxed the perfect cell and four of the defect's structures in DD-RSH-CAM, on the same lattice. The perfect cell's atoms moved by up to 0.05 Å, which gained 0.13 eV, and the defect's structures were given the same moves beforehand. The valence-band top is the perfect cell's highest level, moved by r²SCAN's step from its k-point to the true top. The gap of 5.73 eV is DD-RSH-CAM's by our DFT code on r²SCAN's structure, plus the 0.06 eV by which relaxing widened it at the cell's k-point. DD-RSH-CAM's share of exact exchange falls from 100% at short range to 26% at long range, which is the inverse of the crystal's electronic permittivity, and is half way between at 0.3 Å.", "With r²SCAN, VASP also relaxed the states that are stable or nearly so in a larger supercell, of 160 atoms whose images lie 12.2 Å apart, and corrected them likewise. That changed their energies by +0.10 eV at +1, 0.00 eV at 0 and −0.01 eV at −1. DD-RSH-CAM wasn't run in that cell, and its energies at those charges are given the same changes.", "As the Fermi level rises through the gap, the defect's charge goes from +1 to 0, then −1. (+1/0) lies 1.31 eV above the valence-band top and 4.42 eV below the conduction-band bottom. (0/−1) lies 2.20 eV above the valence-band top and 3.53 eV below the conduction-band bottom.", "Counting from the valence-band top, the study from r²SCAN's energies, in HSE06's gap of 4.2 eV, has (0/−1) at 1.28 eV. That puts (0/−1) 2.90 eV below HSE06's conduction-band bottom. That study's energy at a charge of 0 isn't plain r²SCAN's, whose self-interaction tends to spread a carrier. The trapped hole's energy is taken from its orbital, as calculated in the same structure without that carrier.", "At a charge of −1, it has 6 O at 2.00 to 2.15 Å, where Ga had 6 O at 1.94 to 2.08 Å. At a charge of 0, with one unpaired electron and 88% of the atoms' spin on one O, it has 6 O at 1.98 to 2.16 Å, where Ga had 6 O at 1.94 to 2.08 Å. At a charge of +1, it has 6 O at 1.96 to 2.09 Å, where Ga had 6 O at 1.94 to 2.08 Å, and lies 0.3 Å off the site, and 2 O atoms have moved 0.9 Å off their sites.", "The defect's own relaxation in DD-RSH-CAM gained 0.11 eV at +1, 0.07 eV at 0 and 0.01 eV at −1. With self-interaction taken out, the study in r²SCAN traps a hole 1.28 eV from the valence-band top, at a charge of 0. Methods can differ by half an eV or more on such a carrier, even on one structure.", "At a charge of 0 the defect can capture an electron from the conduction-band bottom, which frees 3.53 eV. The atoms then move, by 2.8 amu^½ Å in mass-weighted distance, and give 1.52 eV to phonons, so the emission peaks at 2.01 eV. Of that relaxation, 0.37 eV is the correction for the cell's size, mostly for the ions' polarisation beyond it. The motion and its forces are only those within the cell. By the forces that set off that motion, the phonons' mean energy is 53 meV, and so the Huang–Rhys factor is 29. That makes the band 0.67 eV wide at half its height in the cold, and 0.76 eV at 300 K. The two states' parabolas cross 0.66 eV up, which is the classical barrier to capture without light. Any error in DD-RSH-CAM's gap passes into these energies. Stiff modes rule the phonons' mean energy, so the Huang–Rhys factor is a lower bound. This hybrid's light wasn't checked against measurement.", "The levels on the other site are only for information, and are from r²SCAN's energies in the first supercell, counted from HSE06's valence-band top. On Ga1 it costs 0.49 eV more in mid-gap, and has (0/−1) at 1.46 eV.", "No starting structure put a second hole into the first one's distortion, so a state with two may lie lower than any here, which would deepen its level or add one.", "In the study in r²SCAN, the last hole at a charge of +1 is bound hardly more deeply, if at all, than one that traps itself in the perfect crystal, which gains 0.67 eV with its self-interaction avoided. So it may belong or pass to the host, and that charge may not be stable. In our tests on nine oxides of Zn, Cd or main-group metals, DD-RSH-CAM's gap was always wider than the measured one, by 0.7 eV on average. So this gap may be too wide, and levels may lie nearer one edge or both than is given."]}, "run_times": {"this_property": ["Our DFT code, r²SCAN DFPT permittivity and Born charges with their ground state (10 atoms, 96 k-points, further k-points of its own for the field's response): 20 s on 4 vCPUs (AMD EPYC 9R45).", "Our DFT code, RPA@r²SCAN dielectric matrix at one q-point with its ground state (10 atoms, 6 k-points, 943 empty bands, 150 eV screening cutoff): 6 s on 16 vCPUs (AMD EPYC).", "Our DFT code, DD-RSH-CAM single point (10 atoms, 72 k-points): 25 s on 16 vCPUs (AMD EPYC).", "Our DFT code, DD-RSH-CAM's screened stand-in single point with band energies (10 atoms, 72 k-points, bands at 5 k-points): 52 s on 16 vCPUs (AMD EPYC).", "Our DFT code, r²SCAN single point (10 atoms, 96 k-points): 14 s on 4 vCPUs (Intel Xeon).", "Our DFT code, HSE06 single point with band energies (10 atoms, 72 k-points, bands at 5 k-points): 32 s on 16 vCPUs (Intel Xeon).", "Our DFT code, r²SCAN single point with band energies (10 atoms, 200 k-points, bands at 4 k-points): 5 s on 4 vCPUs (Intel Xeon).", "Our DFT code, r²SCAN DFPT Γ-point phonons, permittivity and Born charges with their ground state (10 atoms, 96 k-points, further k-points of its own for the field's response): 20 s on 16 vCPUs (Intel Xeon).", "pydefect, finite-size charge corrections, 55 runs: 2 to 5 s each on 4 vCPUs (AMD EPYC), summing to 2.2 min.", "Its runs, timed or not, include those on the perfect crystal, and the semilocal search for the defect's structures."]}}